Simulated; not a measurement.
{"formula": "BaAlSi4O3N5", "space_group": "Cmc2_1", "property": "dielectric response", "method": {"name": "r²SCAN perturbation theory, at 0 K", "program": "dft", "known_error": "In our tests against measurements, in r²SCAN, electronic permittivities of main-group and closed-shell compounds were typically 4% too high (65 crystals), and static ones under 20 were 4% off (85, mostly measured at room temperature)."}, "notes": ["The indices and the reflectance, at normal incidence, hold well below the gap and above the vibrations, and the polarisability is by Clausius and Mossotti's relation. A single permittivity is a mean over directions, and the single index and the reflectance follow from the mean electronic permittivity. The principal indices are listed lowest first, and the birefringence is their spread.", "Tensors have x along a and y in the plane of a and b, and a Born tensor is that of the atom at its site's listed position, with a row for each direction of the field. An element's sites are numbered in the structure's order.", "The listed frequencies are harmonic, at Γ and transverse, with each degenerate set given once. Stability away from Γ wasn't calculated.", "The static permittivity is for a cell that keeps its shape, so it leaves out any part from a piezoelectric strain.", "The remaining notes are on the crystal's structure and ground state.", "The gap in r²SCAN is typically 20 to 30% too narrow, by our tests."], "structure": {"cell": {"a": 5.631, "b": 13.701, "c": 9.377}, "sites": [["Ba", "4a", 0, 0.0274, 0], ["Al", "4a", 0, 0.4714, 0.2712], ["Si", "4a", 0, 0.2891, 0.0607], ["Si", "4a", 0, 0.2976, 0.5029], ["Si", "8b", 0.2488, 0.3279, 0.7826], ["O", "4a", 0, 0.4, 0.1165], ["O", "8b", 0.2471, 0.4468, 0.7622], ["N", "4a", 0, 0.1999, 0.3788], ["N", "4a", 0, 0.2908, 0.875], ["N", "4a", 0, 0.4076, 0.4349], ["N", "8b", 0.2484, 0.2235, 0.1139]], "relaxed_in": "r²SCAN", "starting_structure": "a calculated one from the Open Quantum Materials Database"}, "values": {"static_permittivity": 13.2, "electronic_permittivity": 3.46, "ionic_permittivity": 9.79, "refractive_index": 1.86, "principal_refractive_indices": [1.816, 1.856, 1.904], "birefringence": 0.087, "reflectance_below_the_gap": 0.09, "electronic_polarisability_Å3_per_formula_unit": 19.4, "static_permittivity_tensor": [[23.3, 0, 0], [0, 8.6, 0], [0, 0, 7.85]], "electronic_permittivity_tensor": [[3.62, 0, 0], [0, 3.3, 0], [0, 0, 3.45]], "born_charges_e": [{"site": "Ba", "mean": 2.73, "tensor": [[3.16, 0, 0], [0, 2.53, 0.55], [0, 0.44, 2.51]]}, {"site": "Al", "mean": 2.73, "tensor": [[2.05, 0, 0], [0, 3.3, -0.22], [0, -0.21, 2.85]]}, {"site": "Si1", "mean": 3.24, "tensor": [[3.23, 0, 0], [0, 3.16, -0.37], [0, -0.11, 3.33]]}, {"site": "Si2", "mean": 3.08, "tensor": [[3.09, 0, 0], [0, 2.98, 0.06], [0, 0.05, 3.16]]}, {"site": "Si3", "mean": 3.11, "tensor": [[3.37, -0.12, -0.04], [-0.12, 2.71, -0.13], [-0.15, 0.13, 3.26]]}, {"site": "O1", "mean": -1.97, "tensor": [[-1.22, 0, 0], [0, -2.59, -0.54], [0, -0.65, -2.08]]}, {"site": "O2", "mean": -2.04, "tensor": [[-1.81, 0.3, 0.04], [0.3, -2.6, -0.08], [0.07, -0.16, -1.71]]}, {"site": "N1", "mean": -2.39, "tensor": [[-2.69, 0, 0], [0, -2.08, -0.63], [0, -0.61, -2.39]]}, {"site": "N2", "mean": -2.35, "tensor": [[-2.77, 0, 0], [0, -1.42, 0.48], [0, 0.36, -2.86]]}, {"site": "N3", "mean": -2.33, "tensor": [[-2.22, 0, 0], [0, -2.55, 0.57], [0, 0.59, -2.2]]}, {"site": "N4", "mean": -2.45, "tensor": [[-2.87, 0.48, 0.26], [0.46, -1.77, 0.29], [0.24, 0.36, -2.71]]}], "infrared_active_frequencies_cm-1": [54, 57, 78, 116, 120, 121, 144, 162, 207, 212, 242, 249, 272, 281, 297, 322, 332, 333, 338, 347, 349, 357, 372, 375, 396, 426, 441, 446, 455, 461, 483, 525, 540, 580, 592, 603, 614, 629, 647, 660, 661, 707, 713, 749, 751, 823, 869, 875, 889, 896, 899, 904, 921, 929, 945, 946, 950, 992, 1006, 1024, 1041, 1065, 1167, 1168], "permittivity_that_each_adds": [5.5, 0.02, 0.7, 0.35, 0.29, 0.01, 0.0, 0.16, 0.01, 0.07, 0.0, 0.1, 0.0, 0.01, 0.11, 0.0, 0.02, 0.01, 0.21, 0.0, 0.09, 0.0, 0.12, 0.04, 0.01, 0.09, 0.07, 0.0, 0.01, 0.04, 0.24, 0.06, 0.0, 0.04, 0.0, 0.0, 0.13, 0.01, 0.0, 0.02, 0.03, 0.01, 0.0, 0.01, 0.0, 0.1, 0.24, 0.25, 0.07, 0.0, 0.22, 0.07, 0.03, 0.04, 0.01, 0.02, 0.01, 0.01, 0.0, 0.01, 0.03, 0.04, 0.01, 0.02], "other_optical_frequencies_cm-1": [39, 128, 175, 192, 262, 292, 328, 340, 418, 463, 583, 630, 820, 881, 885, 902, 964], "highest_polar_longitudinal_frequency_cm-1": 1193}, "ground_state": {"method": "r²SCAN", "program": "dft", "energy_above_hull_meV_per_atom": 40, "magnetic_order": "none"}, "notes_on_the_results": {"notes": ["Of the 9.79 that the ions add to the mean permittivity, 5.50 comes from the vibration at 54 cm⁻¹ (kinetic energy 55% Ba, 18% N, 13% O and 13% Si). The polar vibrations' mean frequency, weighted by what each adds and taken over inverse squares, is 69 cm⁻¹.", "The lowest optical vibration's kinetic energy is 85% Ba, and the highest one's 78% N and 17% Si."]}, "run_times": {"this_property": ["r²SCAN DFPT Γ-point phonons, permittivity and Born charges with their ground state (28 atoms, 45 k-points, further k-points of its own for the field's response): 81 s on 16 vCPUs (AMD EPYC)."]}}